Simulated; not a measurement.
{"formula": "Sc3Co2Si4", "space_group": "C2/m", "property": "electric field gradients and quadrupole couplings", "method": {"name": "r²SCAN", "program": "dft", "known_error": "In our tests on 74 crystals, 83 quadrupole couplings of various elements lay typically 10% from the measured ones, and within 25% four times in five, though small ones can be far off."}, "notes": ["The gradients are for atoms at rest. Vzz is the tensor's principal value of largest size. A coupling is the size of eQVzz/h, for the isotope's tabulated quadrupole moment Q (Stone, IAEA, INDC(NDS)-0833, 2021). A site's number counts its element's sites in the structure's order.", "The remaining notes are on the crystal's structure and ground state.", "r²SCAN puts the magnetic metals Cr, Fe and Co too low in energy beside many of their compounds, so one that has been made can seem unstable, most of all where that element is among its competing phases."], "caution": "Some of these results are doubtful; see the notes after them.", "structure": {"cell": {"a": 9.893, "b": 3.906, "c": 7.46, "beta": 107.41}, "sites": [["Sc", "2a", 0, 0, 0], ["Sc", "4i", 0.3782, 0, 0.3067], ["Co", "4i", 0.3109, 0, 0.6314], ["Si", "4i", 0.0937, 0, 0.4063], ["Si", "4i", 0.2828, 0, 0.9217]], "relaxed_in": "r²SCAN", "starting_structure": "a calculated one from the Alexandria database"}, "values": {"sites": {"Sc1": {"Vzz_1e21_V_per_m2": -1.57, "asymmetry": 0.6, "Vzz_axis": "at 59° to its shortest bond (to Si)", "isotope": "45Sc", "quadrupole_coupling_size_MHz": 8.33, "highest_NQR_line_MHz": 1.72}, "Sc2": {"Vzz_1e21_V_per_m2": -1.29, "asymmetry": 0.4, "Vzz_axis": "towards a neighbouring Co", "isotope": "45Sc", "quadrupole_coupling_size_MHz": 6.88, "highest_NQR_line_MHz": 1.45}, "Co": {"Vzz_1e21_V_per_m2": 4.56, "asymmetry": 0.9, "isotope": "59Co", "quadrupole_coupling_size_MHz": 46.3, "highest_NQR_line_MHz": 9.07}, "Si1": {"Vzz_1e21_V_per_m2": -3.95, "asymmetry": 0.93}, "Si2": {"Vzz_1e21_V_per_m2": -3.65, "asymmetry": 0.47}}}, "ground_state": {"method": "r²SCAN", "program": "dft", "energy_above_hull_meV_per_atom": 24, "magnetic_order": "none"}, "notes_on_the_results": {"notes": ["At Co, Si1 and Si2, a coarser mesh of k-points may change the gradient by up to a quarter, or by 0.04 × 10²¹ V/m² where it is small.", "Where the asymmetry is near 1, Vzz's sign and axis say little."]}, "run_times": {"this_property": ["r²SCAN single point with electric field gradients, 2 runs (9 atoms): 17 s (1,512 k-points) and 31 s (3,240 k-points) on 16 vCPUs (AMD EPYC)."]}}